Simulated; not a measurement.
{"formula": "Cs3BeF5", "space_group": "I4/mcm", "property": "band gap under pressure", "method": {"name": "r²SCAN, from cells of slightly less and more volume with the shape and atoms relaxed, at 0 K", "program": "dft", "known_error": "In our tests of r²SCAN on nine mostly stiff crystals without moments, the gap's dE/d ln V was on average 1.0 eV from the measured one and its dE/dP 7 meV per GPa, though a soft crystal's error per GPa can be many times that."}, "notes": ["The remaining notes are on the crystal's structure and ground state.", "The gap of a halide in r²SCAN is typically 25 to 35% too narrow, by our tests."], "values": {"gap_slope_with_pressure_meV_per_GPa": 165, "gap_slope_with_log_volume_eV": -4.6, "least_direct_gap_slope_with_log_volume_eV": -4.6, "hydrostatic_bulk_modulus_GPa": 27.8}, "structure": {"cell": {"a": 7.917, "c": 11.77}, "sites": [["Cs", "4a", 0, 0, 0.25], ["Cs", "8h", 0.1804, 0.6804, 0], ["Be", "4b", 0, 0.5, 0.25], ["F", "4c", 0, 0, 0], ["F", "16l", 0.1135, 0.6135, 0.3272]], "relaxed_in": "r²SCAN", "starting_structure": "a calculated one from the Alexandria database"}, "ground_state": {"method": "r²SCAN", "program": "dft", "energy_above_hull_meV_per_atom": 0, "band_gap_eV": 6.93, "magnetic_order": "none"}, "notes_on_the_results": {"notes": ["With 2% less and more volume (steps of 0.02 in ln V), and the shape and atoms relaxed, the pressure changes by +0.59 and −0.53 GPa, which is a bulk modulus of 27.8 GPa. Each 1% of volume changes a by 0.39% and c by 0.22%.", "The r²SCAN gap changes by +93 meV when squeezed and by −91 meV when stretched, so dE/d ln V is −4.60 eV and dE/dP is 165.2 meV per GPa.", "The gap stays direct, so the least direct gap has nearly the same slope."]}, "run_times": {"this_property": ["r²SCAN relaxation in a fixed cell, 5 runs (18 atoms, 5×5×5 k-mesh): from 6 s (1 step) to 45 s (3 steps) on 16 vCPUs, summing to 1.7 min.", "r²SCAN single point with band energies (18 atoms, 3×3×3 k-mesh, bands at 32 k-points): 17 s on 4 vCPUs (Intel Xeon).", "r²SCAN single point with band energies, 2 runs (18 atoms, 3×3×3 k-mesh, bands at 32 k-points): 9 s each on 16 vCPUs (Intel Xeon).", "Together these used 33 vCPU-minutes."]}}